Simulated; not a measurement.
{"material": "TaPt₃ on AlN(0001)", "family": "contacts to nitride semiconductors", "design": {"semiconductor": "AlN", "face": "(0001)", "contact": "TaPt3"}, "name": "TaPt₃ on AlN(0001)", "semiconductor": "AlN", "semiconductor_face": "(0001)", "contact": "TaPt3", "contact_structure": "relaxed from COD 1523695", "contact_space_group": "P2_1/m", "spin": "none, so any magnetic order is left out", "terminating_element": null, "segregated_element": null, "method": "Periodic cells of alternating semiconductor and contact, each with two interfaces and its own orientation of the contact, which takes the strain. The learned potential PET-MAD chose each cell's endings and arrangement. Our DFT code then relaxed all but the semiconductor's middle in r²SCAN (PAW, 480 eV). A barrier joins r²SCAN's Fermi level to the bulk's HSE06 band edges through the electrostatic potential in that middle, with spin–orbit coupling in the valence edge. It is the named face's, and the interface energy is the mean of that face's and the opposite one's. The interface energy is against the bulk semiconductor and the strained contact, whose strain energy is the learned potential's, at the chemical potentials given, which are in the middle of any range that is left free, and against the pure element for any added atoms. That with no reservoir has each cell at the potentials that favour it least, of those that the two crystals allow. A relaxation has settled once its forces are under 0.12 eV/Å and the next step promises under 0.03 eV, or once they are under 0.35 eV/Å and two steps have gained under 0.03 eV.", "check_against_measurements": {"summary": "This method failed its comparison with measurements on such contacts. Against published electron barriers of 13 contacts on GaN and AlN, it was 1.16 eV off (root mean square), though studies of n-type and p-type layers differ by more than that among themselves. Within one study, the difference between two contacts was 1.00 eV off, which is worse than the 0.42 eV of predicting none. AlGaN₂, BN, most compounds and interface energies are unchecked. That comparison came before the search was made to favour stoichiometric faces, and a rerun of most of its cases was still worse than predicting none. The calculated gaps of GaN and AlN are 3.15 and 5.61 eV, against a measured 3.43 (Liu et al., MRS Proceedings) and 6.02 (Physical Review B 82, 075208, 2010). So these values are this method's, and aren't known to be a real contact's.", "properties": {}}, "notes": ["with one cell, the barrier is that of the arrangement found, and another search could give a different one", "on this polar face the barrier is rough, as the potential's slope in the semiconductor's middle is followed in a straight line to the face", "every interface is clean and at 0 K; the search lets the outer 3 to 4 Å of each crystal mix, which for a reactive metal can take up most or all of the contact, as that may be only 11 Å thick", "the search is short and can miss the lowest arrangement, and the barriers have no image lowering or band bending", "the k-mesh is shifted to leave out the zone's centre, so states at a band's very edge aren't sampled; a negative barrier means that the Fermi level lies in the band, and its size is rough", "VASP supplied the band edges' small steps from the k-mesh to the true extrema, and the spin–orbit shift", "in choosing the cells, any more or less N than a stoichiometric face has was priced at whichever end of the semiconductor's range of chemical potentials favours it least", "the search could add or remove outer atoms, so the element that meets the contact needn't be the one that usually ends this face"], "electron_barrier_eV": 3.13, "hole_barrier_eV": 2.48, "hse06_band_gap_eV": 5.61, "interface_energy_J_per_m2": 2.25, "interface_energy_with_no_reservoir_J_per_m2": 2.5, "values_are": "means over the cells", "cells_without_a_result": 0, "barrier_standard_error_eV": 0.27, "barrier_standard_error_is": "from the 0.27 eV by which such a contact's cells usually scatter", "chemical_potentials_against_the_elements_eV": {"Al": -1.63, "N": -1.63, "Ta": -1.54, "Pt": -0.51}, "cells": [{"contact_face": "(100)", "contact_strains_percent": [-0.1, -3.3], "area_angstrom2": 50.1, "formula": "Al54N54Pt33Ta12", "electron_barrier_eV": 3.13, "hole_barrier_eV": 2.48, "interface_energy_J_per_m2": 2.25, "rough_electron_barrier_at_the_opposite_face_eV": 2.53, "k_mesh": [6, 4, 1], "largest_force_eV_per_angstrom": 0.035, "relaxation_settled": true, "thickest_mixed_layer_angstrom": 0.0, "contact_atoms": 45, "contact_atoms_over_3.6_angstrom_from_the_semiconductors": 31, "structure_from_the_learned_potential": {"lattice_angstrom": [[0.0, 5.38, 0.0], [-9.318, 0.0, 0.0], [4.299, -1.169, 37.03]], "species": ["Pt", "Ta", "Pt", "Pt", "Pt", "Ta", "Pt", "Ta", "Pt", "Pt", "Pt", "Ta", "N", "N", "N", "N", "N", "N", "Al", "Al", "Al", "Al", "Al", "Al", "N", "N", "N", "N", "N", "N", "Al", "Al", "Al", "Al", "Al", "Al", "N", "N", "N", "N", "N", "N", "Al", "Al", "Al", "Al", "Al", "Al", "N", "N", "N", "N", "N", "N", "Al", "Al", "Al", "Al", "Al", "Al", "N", "N", "N", "N", "N", "N", "Al", "Al", "Al", "Al", "Al", "Al", "N", "N", "N", "N", "N", "N", "Al", "Al", "Al", "Al", "Al", "Al", "N", "N", "N", "N", "N", "N", "Al", "Al", "Al", "Al", "Al", "Al", "N", "N", "N", "N", "N", "N", "Al", "Al", "Al", "Al", "Al", "Al", "N", "N", "N", "N", "N", "N", "Al", "Al", "Al", "Al", "Al", "Al", "Pt", "Pt", "Pt", "Pt", "Pt", "Ta", "Pt", "Ta", "Ta", "Pt", "Pt", "Pt", "Ta", "Pt", "Pt", "Pt", "Pt", "Pt", "Pt", "Ta", "Pt", "Pt", "Ta", "Pt", "Pt", "Ta", "Pt", "Pt", "Ta", "Pt", "Pt", "Pt", "Pt"], "cartesian_positions_angstrom": [[-0.524, 2.263, -14.949], [-7.44, 3.613, -14.628], [-7.458, 0.922, -14.591], [-4.936, 4.987, -14.194], [-5.036, 2.292, -14.046], [-2.688, 3.602, -13.93], [-2.557, 0.871, -13.304], [-0.061, 0.266, -12.361], [-6.886, 4.878, -12.329], [-7.338, 2.222, -12.263], [-0.932, 2.885, -12.263], [-4.65, 0.985, -11.709], [-0.07, 0.071, -10.333], [-3.26, 0.044, -10.302], [-4.629, 2.53, -10.299], [-6.088, 5.374, -10.247], [-1.533, 2.745, -10.198], [-7.726, 2.67, -10.17], [-7.768, 4.495, -9.778], [-1.637, 4.536, -9.758], [-4.644, 4.333, -9.644], [-9.313, 1.853, -9.643], [-3.022, 1.794, -9.603], [-6.235, 1.783, -9.56], [-7.772, 4.5, -7.848], [-1.572, 4.51, -7.83], [-4.659, 4.434, -7.771], [-9.316, 1.806, -7.766], [-3.091, 1.793, -7.746], [-6.201, 1.781, -7.718], [-0.008, 0.006, -7.198], [-7.768, 2.709, -7.172], [-6.22, 5.351, -7.168], [-1.542, 2.719, -7.17], [-3.11, 5.369, -7.166], [-4.647, 2.667, -7.121], [-6.215, 5.368, -5.282], [-7.765, 2.697, -5.284], [-3.109, 5.376, -5.28], [-4.655, 2.683, -5.254], [-0.001, -0.002, -5.298], [-1.551, 2.699, -5.283], [-7.77, 4.483, -4.671], [0.001, 1.794, -4.682], [-4.66, 4.48, -4.666], [-6.216, 1.788, -4.675], [-1.551, 4.486, -4.673], [-3.098, 1.791, -4.67], [-7.765, 4.483, -2.781], [0.0, 1.793, -2.781], [-4.659, 4.483, -2.781], [-6.212, 1.793, -2.781], [-1.553, 4.483, -2.781], [-3.106, 1.793, -2.781], [-6.212, 5.38, -2.193], [-7.765, 2.69, -2.193], [-3.106, 5.38, -2.193], [-4.659, 2.69, -2.193], [0.0, 0.0, -2.193], [-1.553, 2.69, -2.193], [-6.212, 5.38, -0.294], [-7.765, 2.69, -0.294], [-3.106, 5.38, -0.294], [-4.659, 2.69, -0.294], [0.0, 0.0, -0.294], [-1.553, 2.69, -0.294], [-7.765, 4.483, 0.294], [0.0, 1.793, 0.294], [-4.659, 4.483, 0.294], [-6.212, 1.793, 0.294], [-1.553, 4.483, 0.294], [-3.106, 1.793, 0.294], [-7.765, 4.483, 2.193], [0.0, 1.793, 2.193], [-4.659, 4.483, 2.193], [-6.212, 1.793, 2.193], [-1.553, 4.483, 2.193], [-3.106, 1.793, 2.193], [-6.212, 5.38, 2.781], [-7.765, 2.69, 2.781], [-3.106, 5.38, 2.781], [-4.659, 2.69, 2.781], [0.0, 0.0, 2.781], [-1.553, 2.69, 2.781], [-6.207, 5.378, 4.693], [-7.768, 2.688, 4.688], [-3.103, 5.384, 4.692], [-4.648, 2.688, 4.681], [-0.011, 0.0, 4.679], [-1.558, 2.69, 4.686], [-7.777, 4.49, 5.25], [-0.013, 1.79, 5.264], [-4.646, 4.475, 5.267], [-6.201, 1.803, 5.252], [-1.557, 4.478, 5.278], [-3.102, 1.794, 5.289], [-7.788, 4.502, 7.148], [-6.192, 1.815, 7.158], [-0.016, 1.788, 7.172], [-4.64, 4.465, 7.178], [-1.56, 4.47, 7.186], [-3.098, 1.794, 7.215], [-6.206, 0.002, 7.665], [-7.774, 2.699, 7.677], [-0.03, 0.001, 7.764], [-3.097, 5.375, 7.784], [-4.644, 2.686, 7.79], [-1.544, 2.693, 7.809], [-6.202, 0.008, 9.532], [-7.775, 2.718, 9.568], [-3.104, 5.369, 9.688], [-0.056, 5.375, 9.701], [-1.505, 2.683, 9.759], [-4.647, 2.67, 9.802], [-7.757, 4.543, 10.146], [-6.271, 1.768, 10.176], [-4.69, 4.524, 10.264], [-9.244, 1.774, 10.288], [-3.038, 1.755, 10.395], [-1.598, 4.479, 10.432], [-7.402, 1.091, 12.33], [-7.311, 3.75, 12.418], [-4.891, 5.151, 12.668], [-2.475, 1.145, 12.821], [-2.469, 3.797, 12.825], [-4.904, 2.451, 12.865], [-0.166, 5.117, 13.478], [-0.131, 2.439, 13.546], [-6.879, 5.095, 14.709], [-6.872, 2.396, 14.771], [-4.433, 1.072, 15.137], [-4.436, 3.766, 15.14], [-2.059, 5.099, 15.452], [-2.067, 2.414, 15.497], [-9.003, 3.754, 15.948], [-9.008, 1.077, 15.942], [-6.446, 3.768, 17.167], [-6.448, 1.061, 17.171], [-4.057, 5.107, 17.564], [-4.059, 2.42, 17.605], [-1.651, 3.767, 17.961], [-1.654, 1.074, 17.961], [-8.534, 2.414, 18.395], [-8.551, 5.113, 18.429], [-6.01, 2.406, 19.56], [-6.01, 5.105, 19.582], [-3.592, 1.066, 20.0], [-3.587, 3.771, 20.012], [-1.187, 5.112, 20.384], [-1.188, 2.414, 20.441], [-8.092, 3.763, 20.778], [-8.12, 1.06, 20.84], [-5.572, 3.765, 22.058]]}, "structure_relaxed_in_r2scan": {"lattice_angstrom": [[0.0, 5.38, 0.0], [-9.318, 0.0, 0.0], [4.353, -1.097, 37.005]], "species": ["Pt", "Ta", "Pt", "Pt", "Pt", "Ta", "Pt", "Ta", "Pt", "Pt", "Pt", "Ta", "N", "N", "N", "N", "N", "N", "Al", "Al", "Al", "Al", "Al", "Al", "N", "N", "N", "N", "N", "N", "Al", "Al", "Al", "Al", "Al", "Al", "N", "N", "N", "N", "N", "N", "Al", "Al", "Al", "Al", "Al", "Al", "N", "N", "N", "N", "N", "N", "Al", "Al", "Al", "Al", "Al", "Al", "N", "N", "N", "N", "N", "N", "Al", "Al", "Al", "Al", "Al", "Al", "N", "N", "N", "N", "N", "N", "Al", "Al", "Al", "Al", "Al", "Al", "N", "N", "N", "N", "N", "N", "Al", "Al", "Al", "Al", "Al", "Al", "N", "N", "N", "N", "N", "N", "Al", "Al", "Al", "Al", "Al", "Al", "N", "N", "N", "N", "N", "N", "Al", "Al", "Al", "Al", "Al", "Al", "Pt", "Pt", "Pt", "Pt", "Pt", "Ta", "Pt", "Ta", "Ta", "Pt", "Pt", "Pt", "Ta", "Pt", "Pt", "Pt", "Pt", "Pt", "Pt", "Ta", "Pt", "Pt", "Ta", "Pt", "Pt", "Ta", "Pt", "Pt", "Ta", "Pt", "Pt", "Pt", "Pt"], "cartesian_positions_angstrom": [[-0.563, 2.219, -14.938], [-7.473, 3.579, -14.593], [-7.5, 0.919, -14.543], [-4.962, 4.97, -14.191], [-5.061, 2.29, -14.015], [-2.718, 3.572, -13.902], [-2.558, 0.843, -13.284], [-0.048, 0.33, -12.401], [-6.869, 4.877, -12.311], [-7.334, 2.226, -12.222], [-0.886, 2.942, -12.264], [-4.659, 1.01, -11.743], [-0.061, 0.087, -10.335], [-3.259, 0.043, -10.244], [-4.627, 2.534, -10.273], [-6.12, 5.362, -10.22], [-1.516, 2.765, -10.196], [-7.717, 2.68, -10.134], [-7.781, 4.503, -9.752], [-1.633, 4.555, -9.762], [-4.652, 4.341, -9.643], [-9.307, 1.859, -9.647], [-3.017, 1.801, -9.615], [-6.225, 1.779, -9.563], [-7.78, 4.502, -7.811], [-1.566, 4.516, -7.812], [-4.665, 4.437, -7.748], [-9.316, 1.806, -7.753], [-3.084, 1.803, -7.736], [-6.196, 1.777, -7.703], [-0.011, 0.012, -7.189], [-7.766, 2.707, -7.179], [-6.22, 5.352, -7.167], [-1.539, 2.725, -7.176], [-3.11, 5.375, -7.181], [-4.643, 2.669, -7.128], [-6.215, 5.37, -5.27], [-7.764, 2.697, -5.277], [-3.109, 5.379, -5.277], [-4.654, 2.683, -5.247], [-0.002, 0.002, -5.282], [-1.549, 2.702, -5.275], [-7.77, 4.484, -4.677], [0.001, 1.797, -4.686], [-4.658, 4.481, -4.675], [-6.215, 1.789, -4.68], [-1.553, 4.489, -4.679], [-3.097, 1.792, -4.677], [-7.765, 4.483, -2.781], [0.0, 1.793, -2.781], [-4.659, 4.483, -2.781], [-6.212, 1.793, -2.781], [-1.553, 4.483, -2.781], [-3.106, 1.793, -2.781], [-6.212, 5.38, -2.193], [-7.765, 2.69, -2.193], [-3.106, 5.38, -2.193], [-4.659, 2.69, -2.193], [0.0, 0.0, -2.193], [-1.553, 2.69, -2.193], [-6.212, 5.38, -0.294], [-7.765, 2.69, -0.294], [-3.106, 5.38, -0.294], [-4.659, 2.69, -0.294], [0.0, 0.0, -0.294], [-1.553, 2.69, -0.294], [-7.765, 4.483, 0.294], [0.0, 1.793, 0.294], [-4.659, 4.483, 0.294], [-6.212, 1.793, 0.294], [-1.553, 4.483, 0.294], [-3.106, 1.793, 0.294], [-7.765, 4.483, 2.193], [0.0, 1.793, 2.193], [-4.659, 4.483, 2.193], [-6.212, 1.793, 2.193], [-1.553, 4.483, 2.193], [-3.106, 1.793, 2.193], [-6.212, 5.38, 2.781], [-7.765, 2.69, 2.781], [-3.106, 5.38, 2.781], [-4.659, 2.69, 2.781], [0.0, 0.0, 2.781], [-1.553, 2.69, 2.781], [-6.206, 5.374, 4.684], [-7.769, 2.682, 4.681], [-3.105, 5.38, 4.688], [-4.647, 2.685, 4.674], [-0.013, -0.005, 4.67], [-1.561, 2.686, 4.679], [-7.778, 4.487, 5.248], [-0.016, 1.784, 5.266], [-4.646, 4.469, 5.276], [-6.198, 1.798, 5.255], [-1.559, 4.472, 5.283], [-3.103, 1.79, 5.299], [-7.791, 4.497, 7.132], [-6.189, 1.806, 7.148], [-0.021, 1.776, 7.159], [-4.642, 4.454, 7.179], [-1.564, 4.461, 7.182], [-3.101, 1.787, 7.218], [-6.212, -0.006, 7.676], [-7.776, 2.691, 7.672], [-0.032, -0.009, 7.778], [-3.099, 5.366, 7.802], [-4.647, 2.674, 7.818], [-1.542, 2.684, 7.828], [-6.215, 0.002, 9.524], [-7.774, 2.713, 9.525], [-3.108, 5.36, 9.694], [-0.059, 5.365, 9.695], [-1.504, 2.673, 9.758], [-4.648, 2.666, 9.824], [-7.762, 4.515, 10.152], [-6.292, 1.765, 10.18], [-4.707, 4.531, 10.267], [-9.22, 1.773, 10.29], [-3.029, 1.744, 10.416], [-1.598, 4.464, 10.434], [-7.409, 1.136, 12.35], [-7.348, 3.812, 12.445], [-4.909, 5.181, 12.669], [-2.52, 1.185, 12.893], [-2.465, 3.854, 12.883], [-4.93, 2.504, 12.866], [-0.181, 5.189, 13.509], [-0.144, 2.496, 13.49], [-6.888, 5.151, 14.713], [-6.897, 2.445, 14.77], [-4.434, 1.114, 15.144], [-4.442, 3.818, 15.151], [-2.066, 5.151, 15.46], [-2.052, 2.472, 15.5], [-9.002, 3.804, 15.959], [-9.01, 1.125, 15.962], [-6.432, 3.812, 17.164], [-6.422, 1.111, 17.166], [-4.047, 5.148, 17.584], [-4.026, 2.465, 17.598], [-1.63, 3.802, 17.982], [-1.639, 1.123, 17.966], [-8.503, 2.457, 18.402], [-8.513, 5.161, 18.442], [-5.976, 2.455, 19.532], [-5.984, 5.149, 19.597], [-3.564, 1.102, 20.004], [-3.549, 3.819, 20.021], [-1.156, 5.154, 20.374], [-1.171, 2.448, 20.462], [-8.058, 3.804, 20.792], [-8.09, 1.096, 20.839], [-5.524, 3.785, 22.071]]}}], "notes_on_the_results": {"notes": ["the search could add or remove atoms at the chemical potentials given, as if from a reservoir, and the interface energy includes what that gained; had the two crystals been their only source, with pure elements left over, the same cells would give 2.50 J/m², or less if those elements reacted in turn"]}, "run_times": ["structure search with the learned potential PET-MAD, 3 runs (153 to 170 atoms): 582 to 1,058 s each on 16 vCPUs (AMD EPYC, Intel Xeon).", "r²SCAN relaxation in our DFT code (153 atoms): 319 s on 16 vCPUs (AMD EPYC).", "r²SCAN single point in our DFT code (153 atoms): 537 s on 16 vCPUs (AMD EPYC)."]}